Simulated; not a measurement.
{"step": "Al(N(CH3)2)2Cl* → Al(N(CH3)2)Cl* + N(CH3)2*", "face": "CoAl(110)", "about": "Part of a network of reactions for the thermal atomic layer deposition of CoAl on itself. The slab was cut from the crystal at rev-vdW-DF2's lattice (a = 2.839 Å), and is 6.2 Å thick, with its lowest 50% of atoms held and Al and Co outermost. It's the face that NiAl and RhAl have lowest in rev-vdW-DF2, and its surface energy is 5% above that of CoAl's own lowest, (210), at the middle of the film's range of chemical potentials. In rev-vdW-DF2's tests of this slab with Cl, CO and an adatom, a finer k-mesh than the energies' moved an energy of adsorption by up to 0.02 eV (0.8%), a wider cell (where the site was the same) by 0.006 eV (0.3%), and more held layers by 0.04 eV (1.9%), where the percentages are of those energies' mean size. The clean slab has no moment in rev-vdW-DF2, but r²SCAN+rVV10 has a magnetic state that is 41 meV an atom lower, which isn't used.", "method": "Plane-wave PAW DFT in our DFT code. rev-vdW-DF2 made the structures and vibrations, from starts that learned potentials proposed, and r²SCAN+rVV10, optB88-vdW and RPBE are single points on those structures. optB88-vdW is close kin to rev-vdW-DF2, so their agreement shows little, and RPBE has no dispersion, so it binds large fragments too weakly. A star marks what is adsorbed. Each fragment is alone in its cell on a clean face, where a film that grows is crowded and rough. Energies are electronic, with no zero-point energy unless they say so. The slab is Al32Co32, with its lowest 32 atoms held, in a cell of 0.91 nm² by 25 Å, with a dipole correction. Its k-mesh is 2×2 shifted for structures and 3×3 shifted for energies, which are extrapolated from a Gaussian smearing of 0.2 eV. Each energy had a search for lower electronic states. rev-vdW-DF2's also tested for a magnet, and the other methods have spin only where it found one. Wavenumbers are with the slab held still, so by the reduced mass the stretch of a bond to one of its atoms is too low, by up to about half where that atom is much the lighter. Reactants and products are each at their lowest found, and apart, from runs that aren't among those timed here. Free molecules and solids were relaxed in rev-vdW-DF2 too, in cells and meshes of their own, and each method has one cutoff for them and the slab. Atoms count as bonded within 1.22 times the sum of their covalent radii plus 0.1 Å, and hollows of different stacking aren't told apart.", "search": "The learned potential PET-MAD began 18 scans and 40 guesses with the bonds half made, and refined the lowest, which it also tried at 24 other places. Another learned potential climbed from 32 copies of the lowest tops. A second search began from a low pose of Al(N(CH3)2)2Cl* that DFT had relaxed, and DFT also tried pulling that apart. DFT tried 2 of the lowest paths, and a lower one may exist. Moves between sites and conformers are taken to be faster than the step. One calculator jumped between all these structures, which is the likely cause of any warning on its trajectory's energy.", "known_errors": ["Against 15 barriers of small molecules on Ru, Rh, Ir and NiAl, derived from measurements (three are those of functionals that match molecular beams, one of them RPBE), the mean absolute error was 0.41 eV (46% of the mean size) in rev-vdW-DF2, 0.50 (55%) in r²SCAN+rVV10, 0.35 (39%) in optB88-vdW and 0.16 (18%) in RPBE. On average rev-vdW-DF2 put the 7 from the gas 0.56 eV (77%) too low, the 5 splittings on the surface 0.29 eV (31%) too low and the 3 recombinations 0.28 eV (22%) too high. In rev-vdW-DF2, 29 differences between them of over 0.2 eV (0.87 on average) were 58% off, and 86% had the right sign. So rev-vdW-DF2 missed our pass mark (0.2 eV and 25%, with differences under 50% off and 85% right in sign). RPBE met it. Trends between faces are barely tested. No measured case had a halogen, a precursor or a large ligand, or was on Mo or a silicide.", "In all 26 whole reactions that were checked against tabulated enthalpies (of metal halides, carbonyls and RuO₄), all four methods put the way from the gaseous precursor to the film too far uphill, by a mean 1.6 to 1.9 eV a molecule (47% to 57% of the mean size). Their spread doesn't show this error, and how it's shared among the steps is unknown.", "A random 162 steps were searched again on PET-MAD alone, about three times as hard and from another seed. In rev-vdW-DF2 its top was over 0.1 eV lower (about 14% of a typical barrier) in 24, and that much higher in 11. Only 10 of the lower ones were converged saddles that lead to the products, and those were at most 0.5 eV lower.", "As a test of the program alone, VASP made r²SCAN+rVV10 single points on the same structures for 1099 steps of smaller fragments without spin. Its barriers differed from our DFT code's by a mean 0.004 eV (0.6% of their mean size), and by at most 0.03."], "outcome": "The top is a saddle that was converged on DFT's forces, with a negative curvature along its mode. DFT relaxations from its two sides gave the structures before and after it. Those could stop at 0.05 eV/Å, so either may be a shelf and no true minimum.", "top_above_the_reactants_eV": {"rev-vdW-DF2": 0.56, "r²SCAN+rVV10": 0.27, "optB88-vdW": 0.7, "RPBE": 0.82, "range": "0.55 eV, 94% of their mean size (0.43 eV without RPBE)"}, "top_above_the_free_molecule_eV": {"rev-vdW-DF2": -2.06, "r²SCAN+rVV10": -2.42, "optB88-vdW": -2.04, "RPBE": -0.16, "range": "2.26 eV, 135% of their mean size (0.38 eV without RPBE)", "signs": "agree"}, "reaction_energy_eV": {"rev-vdW-DF2": 0.05, "r²SCAN+rVV10": -0.12, "optB88-vdW": 0.2, "RPBE": 0.1, "range": "0.32 eV, 272% of their mean size (0.32 eV without RPBE)", "signs": "differ"}, "rates": {"about": "By transition-state theory, at kT/h over the highest in free energy of the top and the two sides, with no tunnelling, diffusion or count of equivalent paths. Where two fragments meet, a constant is per site, and is to be multiplied by both coverages. The adsorbate's atoms vibrate harmonically on a rigid slab, with imaginary modes and those under 50 cm⁻¹ raised to that, which understates the entropy of what is loosely bound.", "°C": [200, 300, 400], "forward": {"rev-vdW-DF2_zero_point_change_to_the_top_eV": -0.03, "rev-vdW-DF2_prefactor_over_the_top_at_300_°C_per_s": "1.8e+12", "log10_rate_constant_per_s": {"rev-vdW-DF2": [6.6, 7.6, 8.3], "r²SCAN+rVV10": [9.6, 10.1, 10.4], "optB88-vdW": [5.1, 6.3, 7.2], "RPBE": [3.8, 5.3, 6.3], "range": [5.8, 4.8, 4.1], "range_without_RPBE": [4.5, 3.8, 3.2]}}, "backward": {"rev-vdW-DF2_zero_point_change_to_the_top_eV": 0.03, "rev-vdW-DF2_prefactor_over_the_top_at_300_°C_per_s": "5.0e+11", "log10_rate_constant_per_s": {"rev-vdW-DF2": [6.0, 7.0, 7.7], "r²SCAN+rVV10": [7.2, 8.0, 8.5], "optB88-vdW": [6.0, 7.0, 7.7], "RPBE": [3.8, 5.1, 6.1], "range": [3.4, 2.9, 2.4], "range_without_RPBE": [1.2, 1.0, 0.8]}}, "from_the_gas": {"about": "Of an ideal gas that is trapped at every collision, and then either leaves or takes this step, on 15 sites a nm².", "collisions_per_site_and_s_at_10_Pa": [6600.0, 6000.0, 5500.0], "log10_chance_per_collision": {"rev-vdW-DF2": [0.0, 0.0, 0.0], "r²SCAN+rVV10": [0.0, 0.0, 0.0], "optB88-vdW": [0.0, 0.0, 0.0], "RPBE": [-6.1, -6.3, -6.4], "range": [6.1, 6.3, 6.4], "range_without_RPBE": [0.0, 0.0, 0.0]}}}, "in_rev-vdW-DF2": {"apart": {"Al(N(CH3)2)2Cl*": "Al to 2 Al and 1 Co; N to 1 Al (×2)", "Al(N(CH3)2)Cl*": "Al to 2 Al and 2 Co; N to 1 Al", "N(CH3)2*": "N to 1 Al and 1 Co; H to 1 Co"}, "along_the_path": {"before": {"eV_against_the_top_on_the_structures_mesh": -0.3, "parting_Al1–N6_Å": 1.95, "bonded": "Al to 2 Al and 2 Co; N to 1 Al; N to 1 Co"}, "top": {"eV_against_the_top_on_the_structures_mesh": 0.0, "parting_Al1–N6_Å": 2.3, "bonded": "Al to 1 Al and 2 Co; N to 1 Al; N to 1 Co"}, "after": {"eV_against_the_top_on_the_structures_mesh": -0.28, "parting_Al1–N6_Å": 3.4, "bonded": "Al to 2 Al and 2 Co; N to 1 Al and 1 Co; N to 1 Co"}}, "at_the_top": {"bonds_to_the_slab_Å": {"Al1–Co(s)": [2.35, 2.76], "Al1–Al(s)": [2.62], "N6–Al(s)": [2.19], "N15–Co(s)": [2.09]}, "own_bonds_Å": {"Al1–N6": 2.3, "C2–N6": 1.49, "N6–C7": 1.48, "Al1–N15": 1.94, "C11–N15": 1.48, "N15–C16": 1.48, "Al1–Cl20": 2.16}, "bader_charge_e": -0.09, "bader_charges_e": {"Al1": 2.13, "C2": 0.28, "N6": -1.3, "C7": 0.29, "C11": 0.31, "N15": -1.26, "C16": 0.29, "Cl20": -0.82}, "work_function_eV": {"clean": 5.0, "with_it": 4.53}, "d_band_centre_of_the_bonded_atoms_when_clean_eV": -0.72, "largest_move_of_a_slab_atom_Å": 0.28, "wavenumbers_cm-1": "88i 61 61 82 101 138 163 183 193 205 216 237 244 266 312 323 342 348 366 395 468 471 494 540 847 896 988 1002 1056 1065 1076 1093 1108 1125 1166 1191 1371 1380 1389 1400 1403 1410 1412 1421 1429 1435 1441 1448 2810 2864 2877 2898 2913 2931 2935 2954 2961 2964 2978 3018", "structure_Å": "Al1 0.00 0.00 1.95; C2 1.22 -2.56 2.67; H3 1.13 -2.25 3.73; H4 1.86 -3.45 2.60; H5 0.21 -2.84 2.33; N6 1.79 -1.44 1.86; C7 3.03 -1.05 2.57; H8 3.68 -1.93 2.74; H9 2.80 -0.61 3.56; H10 3.61 -0.32 1.98; C11 1.92 2.12 2.86; H12 1.82 1.88 3.94; H13 2.16 3.19 2.76; H14 2.75 1.54 2.45; N15 0.65 1.81 2.16; C16 -0.37 2.65 2.82; H17 -0.16 3.73 2.66; H18 -0.37 2.46 3.91; H19 -1.38 2.44 2.45; Cl20 -0.95 -0.46 3.84; Al(s) 1.57 -0.48 -0.09; Co(s) -0.90 -0.42 -0.18; Co(s) 0.74 1.88 0.07"}}, "notes": ["No barrier was sought between the gas and its adsorbed state."], "run_times": ["a search for a fragment's poses with the learned potential PET-MAD (84 atoms): 1,715 s on 16 vCPUs (Intel Xeon).", "a search for a step's saddles with the learned potential PET-MAD, 2 runs (84 atoms): 529 to 1,330 s each on 16 vCPUs (AMD EPYC, Intel Xeon).", "rev-vdW-DF2 search for a saddle and its ends in our DFT code, with the learned potential PET-MAD choosing the steps, 3 runs (84 atoms): 462 to 929 s each on 16 vCPUs (AMD EPYC, Intel Xeon).", "rev-vdW-DF2 relaxation of a slab in our DFT code (64 atoms): 17 s on 16 vCPUs (AMD EPYC).", "rev-vdW-DF2 single point on a slab in our DFT code, with a search for lower electronic states, 3 runs (64 to 84 atoms): 11 to 333 s each on 16 vCPUs (AMD EPYC).", "r²SCAN+rVV10 single point on a slab in our DFT code, with a search for lower electronic states, 2 runs (64 to 84 atoms): 66 to 110 s each on 16 vCPUs (AMD EPYC).", "optB88-vdW single point on a slab in our DFT code, with a search for lower electronic states, 2 runs (64 to 84 atoms): 23 to 73 s each on 16 vCPUs (AMD EPYC, Intel Xeon).", "RPBE single point on a slab in our DFT code, with a search for lower electronic states, 2 runs (64 to 84 atoms): 18 to 22 s each on 16 vCPUs (AMD EPYC).", "searches for saddles and their ends with a learned potential, and not DFT (84 atoms): 19 s on one shared H100.", "rev-vdW-DF2 force constants of an adsorbate by finite differences in our DFT code, 4 runs (84 atoms): 422 to 1,040 s each on 16 vCPUs (AMD EPYC, Intel Xeon)."]}